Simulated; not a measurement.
{"formula": "Li2Si3O7", "space_group": "Pbcm", "property": "electronic permittivity and Born charges", "method": {"name": "HSE06 perturbation theory, with the ions held, on the structure from r²SCAN", "program": "dft", "known_error": "In our tests of HSE06 on 19 crystals without moments, the electronic permittivity was typically 2% from the measured one, and at worst 35% too low."}, "notes": ["The indices and the reflectance, at normal incidence, hold well below the gap and above the vibrations, and the polarisability is by Clausius and Mossotti's relation. A single permittivity is a mean over directions, and the single index and the reflectance follow from the mean electronic permittivity. The principal indices are listed lowest first, and the birefringence is their spread.", "Tensors have x along a and y in the plane of a and b, and a Born tensor is that of the atom at its site's listed position, with a row for each direction of the field. An element's sites are numbered in the structure's order.", "The structure's stability wasn't tested in HSE06.", "The remaining notes are on the crystal's structure and ground state.", "The gap in r²SCAN is typically 20 to 30% too narrow, by our tests."], "structure": {"cell": {"a": 5.977, "b": 4.87, "c": 19.673}, "sites": [["Li", "8e", 0.1446, 0.0595, 0.0438], ["Si", "4d", 0.1514, 0.5824, 0.25], ["Si", "8e", 0.3536, 0.5546, 0.1039], ["O", "4d", 0.0758, 0.9011, 0.25], ["O", "8e", 0.1602, 0.0458, 0.5552], ["O", "8e", 0.2995, 0.5154, 0.1839], ["O", "8e", 0.4121, 0.6186, 0.5899]], "relaxed_in": "r²SCAN", "starting_structure": "a measured one from the Crystallography Open Database"}, "values": {"electronic_permittivity": 2.32, "refractive_index": 1.52, "principal_refractive_indices": [1.517, 1.525, 1.529], "birefringence": 0.012, "reflectance_below_the_gap": 0.043, "electronic_polarisability_Å3_per_formula_unit": 10.4, "electronic_permittivity_tensor": [[2.3, 0, 0], [0, 2.34, 0], [0, 0, 2.32]], "born_charges_e": [{"site": "Li", "mean": 1.04, "tensor": [[1.09, 0.03, 0], [-0.02, 1.04, 0], [0.01, 0, 1.01]]}, {"site": "Si1", "mean": 3.36, "tensor": [[3.22, -0.3, 0], [0.27, 3.31, 0], [0, 0, 3.56]]}, {"site": "Si2", "mean": 3.15, "tensor": [[3.03, 0.25, -0.26], [-0.19, 3.23, 0.07], [0.05, 0, 3.18]]}, {"site": "O1", "mean": -1.67, "tensor": [[-1.66, 0.74, 0], [0.76, -2.24, 0], [0, 0, -1.12]]}, {"site": "O2", "mean": -1.62, "tensor": [[-1.75, 0.13, -0.32], [0.08, -1.47, 0.13], [-0.37, 0.16, -1.65]]}, {"site": "O3", "mean": -1.71, "tensor": [[-1.38, 0.05, 0.78], [0.03, -1.09, -0.05], [0.66, -0.09, -2.65]]}, {"site": "O4", "mean": -1.71, "tensor": [[-1.77, 0.59, -0.1], [0.63, -2.25, -0.05], [-0.12, -0.09, -1.12]]}]}, "ground_state": {"method": "r²SCAN", "program": "dft", "energy_above_hull_meV_per_atom": 1, "magnetic_order": "none"}, "run_times": {"this_property": ["HSE06 single point (48 atoms, 9 k-points): 32 s on 16 vCPUs (Intel Xeon).", "HSE06 DFPT permittivity and Born charges with their ground state (48 atoms, 9 k-points, further k-points of its own for the field's response): 97 s on 32 vCPUs (Intel Xeon).", "Together these used 60 vCPU-minutes."]}}